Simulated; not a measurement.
{"film": "amorphous In–Ga–Zn oxide (In:Ga:Zn = 1:4:1)", "defect": "one added H", "method": "Plane-wave PAW DFT in VASP 6.6.1, with the potentials In_d, Ga_d_GW, Zn, O and H, at 450 eV, in a periodic amorphous cell of about 72 metal atoms, made self-consistent at the one k-point (¼, ¼, ¼). Each run begins with a rough one in PBEsol, which in a charged cell gives a BRMIX warning, as it starts from neutral atoms. Every run is a single point at a structure that r²SCAN relaxed in our DFT code, in a cell that a learned potential had quenched. A defect's structure is a minimum from a search about one site. It needn't be the lowest there, nor its charge the stable one. The cell has one defect for about 100 O, and a uniform background cancels any charge. Its O are matched to the perfect film's by the least movement, which also names any vacant site, and a distance from the defect is from the nearest of that site and its H. r²SCAN and LAK are meta-GGAs, and HSE06 is a screened hybrid. A quadrupole coupling, as NMR sees it, is C_Q = eQV_zz/h, where V_zz is the largest principal value in size of the electric field gradient at the nucleus, with the atoms at rest and no spin. η is that tensor's asymmetry, from 0 to 1, and near 1 the sign of C_Q means little. Q is 2.85783 for ²H, −25.58 for ¹⁷O, 772 for ¹¹⁵In, 107 for ⁷¹Ga and 122 for ⁶⁷Zn, in mb (Pyykkö, Mol. Phys. 116, 1328, 2018), the last good to 8%. The cores are frozen, so their polarisation is left out. The atoms described are any H, any hydroxyl's O, the nearest metal to any H on metal and, where electrons are trapped, the nearby metal or pair of metals whose spheres gain most s electrons in r²SCAN. Beside an H, those must also match the metals that hold the electrons in our DFT code. If that leaves no O or no metal, the most changed one is added, which is that within 4 Å whose 1s level the defect moves most, up or down. In, Ga and Zn count as bonded to O within 2.65, 2.35 and 2.5 Å, and to H within 2.45, 2.2 and 2.25, and H to O within 1.3.", "film's_making": "The film is modelled by 8 cubic, periodic and stoichiometric cells of 174 atoms, with no surface and no hydrogen of their own. A learned potential cooled each from a melt, at 10 K/ps from 1,900 to 700 K, at no pressure. r²SCAN relaxed the cells to zero pressure, though a cube keeps a shear stress of about 1 GPa, and aged them: it put a vacancy (neutral, and +2) or a proton at each O, or a hydride beside each metal atom, relaxed, undid that and relaxed again, and kept any form that was over 0.04 eV lower with no O–O or metal–metal bond. A wider search can still find lower ones. A sputtered or ALD film isn't made so, and its structure may differ.", "known_errors": "Against PySCF's r²SCAN with all electrons in 11 small molecules, the gradients at In, Ga and Zn were on average 10 to 12% too small with the usual potentials, and 2 to 4% with semicore ones, which free the next s and p shells. With either they were about 4% too small at O, and 3% too large at H. In four cells of amorphous InGaZnO₄, semicore potentials raised In's by 10%, Ga's by 9% and Zn's by 4%. No value here is corrected for that. In five defects' cells with the usual potentials, a cutoff of 600 eV or four k-points moved an element's in r²SCAN by under 1% on average. No larger cell was tried, and no second code has repeated a film.", "lab_check": "Against seven measured couplings of Zn, Ga and O in crystalline oxides and hydroxides, r²SCAN's median miss was 20%, which misses our bar of 15%, LAK's 20% and HSE06's 18%. r²SCAN's were 20 to 26% too small at three Ga, 43% at the one Zn, and up to 17% too large at three O. With semicore potentials, which we tried afterwards, its median miss was 18%. We found none at In or H, or in a film.", "series": "Quadrupole couplings: added H atoms in amorphous In–Ga–Zn oxide (In:Ga:Zn = 1:4:1)", "cell": {"name": "cell 3, site 107", "atoms_with_no_defect": "In12 Ga48 Zn12 O102", "side_Å": 12.95, "film's_density_g/cm³": 5.53}, "charge": "+1", "hydrogen_is": "a hydroxyl", "atoms_within_4_Å_of_the_defect_or_described_below,_by_their_numbers_in_this_cell,_xyz_in_Å": "H 174: 0.00 0.00 0.00; O 172: -0.13 0.82 -0.60; O 109: 0.24 -1.16 0.96; Ga 23: 0.49 2.13 0.64; In 8: -2.17 0.24 -1.26; In 7: 0.39 -2.35 -0.83; Ga 45: 1.75 -0.60 1.82; O 133: -1.70 -1.75 -1.02; O 113: 1.79 1.23 1.62; O 158: 1.18 -0.90 -2.30; Ga 56: 1.54 0.96 -2.18; O 107: -0.71 1.93 2.14; Zn 60: -1.37 -2.26 1.58; O 150: 2.07 2.36 -1.04; O 89: -3.18 1.29 0.21; Ga 40: -2.55 1.73 1.85; O 166: 3.26 -1.18 0.94; O 74: -0.06 3.69 -0.03; O 87: -0.40 -3.81 0.81; O 145: -2.20 0.89 -3.15", "nuclei": [{"nucleus": "²H of atom 174", "is": "a hydroxyl's H", "neighbours_(and_how_many_O_each_metal_has)": "nearest O at 1.022 and 1.52 Å; its O has Ga at 1.91 Å (5 O), In at 2.22 Å (5 O), Ga at 2.30 Å (5 O)", "C_Q_MHz": {"r²SCAN": 0.143, "LAK": 0.138, "HSE06": 0.142}, "η": {"r²SCAN": 0.13, "LAK": 0.14, "HSE06": 0.13}}, {"nucleus": "¹⁷O of atom 172", "is": "a hydroxyl's O", "neighbours_(and_how_many_O_each_metal_has)": "Ga at 1.91 Å (5 O), In at 2.22 Å (5 O), Ga at 2.30 Å (5 O); H at 1.022 Å", "from_the_defect_Å": 1.02, "in_the_perfect_film": "Ga at 1.84 Å (4 O), Ga at 1.96 Å (5 O), In at 2.11 Å (5 O)", "moved_from_there_Å": 0.28, "in_the_perfect_film_in_r²SCAN": {"C_Q_MHz": 5.87, "η": 0.09}, "C_Q_MHz": {"r²SCAN": 3.12, "LAK": -3.21, "HSE06": 3.2}, "η": {"r²SCAN": 0.82, "LAK": 0.98, "HSE06": 0.75}}, {"nucleus": "⁷¹Ga of atom 56", "is": "the most changed metal within 4 Å", "neighbours": "O at 1.87, 1.88, 1.91, 1.94 and 2.30 Å; nearest metal Zn at 2.98 Å", "from_the_defect_Å": 2.84, "in_the_perfect_film": "O at 1.89, 1.90, 1.94, 1.96 and 2.06 Å; nearest metal Zn at 3.00 Å", "moved_from_there_Å": 0.15, "in_the_perfect_film_in_r²SCAN": {"C_Q_MHz": -12.5, "η": 0.98}, "C_Q_MHz": {"r²SCAN": -18.0, "LAK": -18.2, "HSE06": -18.9}, "η": {"r²SCAN": 0.36, "LAK": 0.38, "HSE06": 0.35}}], "other_atoms_within_4_Å": {"columns": "the atom (and its neighbours), its distance from the defect in Å, C_Q in MHz in the perfect film in r²SCAN, the same here in r²SCAN, LAK and HSE06, and η here in r²SCAN", "rows": ["O 109 (InGaZn) 1.52 5.46 3.39 3.18 3.53 0.64", "Ga 23 (5 O, was 4 O) 2.28 25.7 -28.3 -28.6 -29.5 0.36", "In 8 (5 O) 2.52 96 206 204 216 0.32", "In 7 (6 O) 2.52 -105 -127 -125 -133 0.66", "Ga 45 (4 O) 2.60 -9.8 -8.5 -8.4 -8.8 0.56", "O 133 (In2Ga) 2.65 4.69 4.75 4.36 5.02 0.36", "O 113 (Ga3) 2.71 6.07 6.19 5.86 6.37 0.25", "O 158 (InGa2) 2.73 6.34 6.65 6.25 6.89 0.25", "O 107 (Ga3) 2.96 5.92 5.88 5.47 6.09 0.39", "Zn 60 (4 O) 3.08 17.9 17.5 17.8 17.7 0.67", "O 150 (Ga2Zn2, was GaZn2) 3.30 3.68 -3.23 -3.16 -3.29 0.93", "O 89 (In2Ga) 3.44 5.42 5.43 4.97 5.72 0.59", "Ga 40 (4 O) 3.60 11.0 11.8 11.8 12.1 0.77", "O 166 (Ga2Zn) 3.60 5.45 5.47 5.13 5.66 0.41", "O 74 (InGaZn) 3.69 5.25 4.79 4.33 5.03 0.89", "O 87 (InGaZn2) 3.92 4.64 4.26 4.14 4.25 0.29", "O 145 (InGa2) 3.95 5.28 5.34 4.87 5.60 0.39"]}, "run_times": ["r²SCAN ground state, with core levels and field gradients, in VASP, 2 runs (174 to 175 atoms): 761 to 809 s each on 16 vCPUs (AMD EPYC).", "LAK ground state, with core levels and field gradients, in VASP (175 atoms): 880 s on 16 vCPUs (AMD EPYC).", "HSE06 ground state, with core levels and field gradients, in VASP (175 atoms): 3,625 s on 16 vCPUs (AMD EPYC)."]}